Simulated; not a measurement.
{"formula": "C10H6ClNO", "space_group": "P2_1/c", "property": "effective masses", "method": {"name": "r²SCAN+rVV10 without spin–orbit coupling or phonons, as the bare bands' conductivity masses, averaged over each edge's carriers at 300 K", "program": "The DFT code and BoltzTraP2 26.3.1"}, "notes": ["A carrier's mass is the harmonic mean over directions.", "The distance to the next band is the least at one k-point, among the states within 0.1 eV of the edge.", "A density-of-states mass gives the effective density of states at 300 K, and can lie under the conductivity mass where a band isn't parabolic.", "Values are capped at 50 mₑ. A heavier mass is only rough, and the interpolation's noise can make it far too light.", "Coordinates of k are in the reciprocal axes of the conventional cell.", "The remaining notes are on the crystal's structure and ground state.", "In a crystal of molecules, the gap in r²SCAN+rVV10 was typically 35 to 45% narrower than by G₀W₀ in our tests."], "structure": {"cell": {"a": 11.698, "b": 3.741, "c": 19.369, "beta": 115.18}, "sites": [["C", "4e", 0.1168, 0.1441, 0.3549], ["C", "4e", 0.1475, 0.1251, 0.4893], ["C", "4e", 0.1646, 0.0776, 0.3026], ["C", "4e", 0.184, 0.1356, 0.6245], ["C", "4e", 0.1869, 0.0454, 0.432], ["C", "4e", 0.2206, 0.4743, 0.064], ["C", "4e", 0.2828, 0.5916, 0.8254], ["C", "4e", 0.3055, 0.632, 0.9542], ["C", "4e", 0.3331, 0.6662, 0.0778], ["C", "4e", 0.3523, 0.6983, 0.8996], ["H", "4e", 0.0272, 0.2792, 0.3391], ["H", "4e", 0.0607, 0.2267, 0.9755], ["H", "4e", 0.1123, 0.1585, 0.2436], ["H", "4e", 0.2405, 0.0252, 0.6819], ["H", "4e", 0.3198, 0.6393, 0.7835], ["H", "4e", 0.4419, 0.6637, 0.4176], ["O", "4e", 0.0976, 0.1572, 0.1138], ["N", "4e", 0.3749, 0.7405, 0.0276], ["Cl", "4e", 0.4265, 0.8216, 0.1705]], "relaxed_in": "r²SCAN+rVV10", "starting_structure": "a measured one from the Crystallography Open Database"}, "values": {"electron_mass_mₑ": 20, "electron_masses_by_direction_mₑ": {"along b": 13, "at 19° from [10−1]": 19, "at 11° from [101]": 48}, "electron_density_of_states_mass_mₑ": 12, "effective_density_of_conduction_states_at_300_K_per_cm3": 1e+21, "conduction_bottom_at": "zone-boundary point k = (0, 0.5, 0)", "distance_to_the_next_conduction_band_eV": 0.0, "hole_mass_mₑ": 5.2, "hole_masses_by_direction_mₑ": {"along a": 2.1, "along b": 10, "normal to the ab plane": "over 50"}, "hole_density_of_states_mass_mₑ": 11, "effective_density_of_valence_states_at_300_K_per_cm3": 8.6e+20, "valence_top_at": "near k = (0.5, 0.31, −0.14)", "distance_to_the_next_valence_band_eV": 0.0}, "ground_state": {"method": "r²SCAN+rVV10", "program": "dft", "energy_above_hull_meV_per_atom": 314, "magnetic_order": "none"}, "notes_on_the_results": {"notes": ["Two bands meet at the conduction bottom, to within 5 meV.", "Holes, whose edge lies at a point near k = (0.5, 0.31, −0.14): 2.11 mₑ along a, 10.1 along b and 1500 normal to the ab plane, with a harmonic mean of 5.23. Their density-of-states mass, with all bands and valleys, is 10.5 mₑ. At the edge's own wavevector, the next band lies 0.01 eV lower. Among the states within 0.1 eV of the edge, that vertical distance falls to zero.", "The remaining notes are on the crystal's structure and ground state.", "Its volume ends 7% smaller than in the measured structure from which it began. The calculation leaves out thermal and zero-point expansion."], "on_the_method": {"known_error": "We have no test on crystals of molecules or on bands as narrow as its electrons' and holes', whose masses depend strongly on the functional, and whose real carriers often hop as small polarons."}}, "run_times": {"this_property": ["r²SCAN+rVV10 single point with band energies, 6 runs (76 atoms, 12 k-points): from 14 s (bands at 25 k-points) to 86 s (bands at 320 k-points) on 16 vCPUs, summing to 4.6 min.", "BoltzTraP2, band interpolation and Boltzmann transport (76 atoms, 14 bands, 428 irreducible k-points): 4 s on 4 vCPUs (Intel Xeon).", "Together these used 74 vCPU-minutes."]}}